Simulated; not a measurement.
{"formula": "C20H12FeN8Pd", "space_group": "P-1", "property": "surface energy and band edges", "of": {"face": "(1 1 0)", "termination": "N (out of C2HN), with H at 0.17 Å, H at 0.28 Å, C2H (out of C2HN) at 0.94 Å and C at 1.05 Å beneath it as cut"}, "method": {"name": "r²SCAN+rVV10 on a slab, with HSE06 for the band edges that are marked so", "program": "dft", "known_error": "In our tests on ten faces, ionisation energies were on average 0.4 eV off in HSE06 and 0.8 in r²SCAN, and up to 1.1 and 1.7 too low (MgO), and seven faces' affinities 0.3 and 0.4 eV off on average, and up to 0.9 and 1.2; the surface energy is untested."}, "notes": ["The slab has no spin, so any moment that Fe would take up at the face is left out.", "The band edges are the crystal's own, and leave out the face's states in the gap.", "Layers, chains or molecules can stay where the learned potential left them, with forces under the limit, so the outer atoms' moves are unsure.", "The cut isn't flat, but goes round some atoms.", "The cut breaks 2.0 Fe–N (1.89 Å) bonds per nm², for the two new faces together.", "The slab is bare and stoichiometric. A learned potential (PET-OMat) chose its cut and starting positions, from which r²SCAN+rVV10 relaxed it, with its middle held. A reconstruction may have been missed.", "The remaining notes are on the crystal's structure and ground state.", "The gap in r²SCAN+rVV10 is typically 20 to 30% too narrow, by our tests."], "caution": "Some of these results are doubtful; see the notes after them.", "values": {"surface_energy_J_per_m2": 0.36, "ionisation_energy_eV": 5.24, "electron_affinity_eV": 3.57, "ionisation_energy_hse06_eV": 6.07, "electron_affinity_hse06_eV": 3.19, "gap_at_face_eV": 1.49, "empty_surface_states_below_conduction_bottom_eV": 0.18, "tensile_surface_stress_averaged_over_directions_N_per_m": 0.1, "outer_atoms_move_out_from_slab_middle_A": {"N": -0.61}}, "structure": {"cell": {"a": 7.04, "b": 7.081, "c": 9.925, "alpha": 72.32, "beta": 74.01, "gamma": 89.84}, "sites": [["Fe", "1a", 0, 0, 0], ["Pd", "1e", 0.5, 0.5, 0], ["C", "2i", 0.0746, 0.6148, 0.7114], ["C", "2i", 0.0611, 0.2381, 0.4896], ["C", "2i", 0.086, 0.3198, 0.3375], ["C", "2i", 0.1284, 0.7802, 0.4085], ["C", "2i", 0.1398, 0.8604, 0.258], ["C", "2i", 0.2171, 0.172, 0.5513], ["C", "2i", 0.2635, 0.6322, 0.6097], ["C", "2i", 0.2926, 0.7155, 0.4601], ["C", "2i", 0.3072, 0.7011, 0.9725], ["C", "2i", 0.3213, 0.3073, 0.9737], ["N", "2i", 0.0172, 0.0917, 0.7893], ["N", "2i", 0.1892, 0.8155, 0.9712], ["N", "2i", 0.1995, 0.1064, 0.6927], ["N", "2i", 0.2049, 0.1936, 0.9716], ["H", "2i", 0.0568, 0.5495, 0.8285], ["H", "2i", 0.232, 0.3323, 0.2598], ["H", "2i", 0.2808, 0.8824, 0.1738], ["H", "2i", 0.3655, 0.1752, 0.4794], ["H", "2i", 0.3865, 0.5778, 0.6524], ["H", "2i", 0.4381, 0.7327, 0.3809]], "relaxed_in": "r²SCAN+rVV10", "starting_structure": "a measured one from the Crystallography Open Database", "slab": {"atoms": 210, "thickness_A": 22.8, "surface_cell": {"a": 9.97, "b": 9.92, "gamma": 88.8}}}, "ground_state": {"method": "r²SCAN+rVV10", "program": "dft", "energy_above_hull_meV_per_atom": 264, "magnetic_order": "none"}, "notes_on_the_results": {"notes": ["Relaxing moves N atoms by up to 1.1 Å, so the values are of a face that has rearranged, and may no longer end as it was cut.", "The band edges in HSE06 rest on its gap for the crystal, of 2.88 eV. If this gap lies between the filled and the empty d levels of Fe, HSE06 may overstate it, since in pyrite it sets such levels over 1 eV farther apart than GW does (Zhang and Jiang, 2021, Front. Chem. 9, 747972)."]}, "run_times": {"this_property": ["The learned potential PET-OMat, first guess at the structure, which DFT may not use (42 atoms): 17 s on 4 vCPUs (AMD EPYC).", "The learned potential PET-OMat, screening and relaxations of candidate slabs, 4 runs: from 7.0 min (at most 128 atoms, 1 face) to 11 min (at most 128 atoms, 13 faces) on 16 vCPUs, summing to 35 min.", "r²SCAN+rVV10 single point, 13 runs: from 8 s (42 atoms, 3×3×3 k-mesh) to 79 s (210 atoms, 9 k-points, cell with vacuum) on 16 vCPUs (AMD EPYC), summing to 7.0 min.", "r²SCAN+rVV10 relaxation in a fixed cell, 6 runs (cell with vacuum): from 42 s (84 atoms, 9 k-points, 7 steps) to 3.3 min (126 atoms, 4 k-points, 22 steps) on 16 vCPUs (AMD EPYC), summing to 13 min.", "r²SCAN+rVV10 single point with band energies, 5 runs: from 8 s (42 atoms, 18 k-points, bands at 1 k-point) to 2.4 min (210 atoms, 9 k-points, bands at 14 k-points, cell with vacuum) on 16 vCPUs (AMD EPYC), summing to 6.0 min.", "HSE06 single point with band energies (42 atoms, 30 k-points, bands at 3 k-points): 41 s on 32 vCPUs (AMD EPYC).", "HSE06 single point, 3 runs (4 k-points, cell with vacuum): from 50 s (84 atoms) to 3.6 min (126 atoms) on 16 vCPUs (AMD EPYC), summing to 6.9 min.", "Together these used 19 vCPU-hours.", "These runs were for 3 cuts of its faces together."]}}